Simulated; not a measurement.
{"formula": "In4Sb3As", "space_group": "P-43m", "property": "surface energy and work function", "of": {"face": "(1 1 1)", "terminations": ["half a plane of In, with Sb3As at 0.89 Å beneath it as cut", "half a plane of In, with In at 0.13 Å beneath it as cut"]}, "method": {"name": "r²SCAN+rVV10 on a slab", "program": "dft", "known_error": "In our r²SCAN tests, work functions were 0.2 eV too low on average and up to 0.7 (37 faces of 16 crystals), and five elements' mean surface energies within 21% of measurement; compounds' are untested."}, "notes": ["The surface stress is rough: in our test on one face of a metal, it went from 0.8 to 1.9 N/m with the mesh and the thickness.", "The cut leaves half of one plane on each side, and a face that ends in a whole plane can have very different values.", "The cut breaks 10.5 In–Sb (2.81 Å) and 2.1 In–As (2.68 Å) bonds per nm², for the two new faces together.", "The slab's two sides differ, so its energy and stress are their means, and any pair of numbers is in the order of the terminations.", "The slab is bare and stoichiometric. A learned potential (PET-OMat) chose its cut and starting positions, from which r²SCAN+rVV10 relaxed it, with its middle held. A reconstruction may have been missed, and no other thickness was tried.", "The values leave out spin–orbit coupling."], "caution": "Some of these results are doubtful; see the notes after them.", "structure": {"cell": {"a": 6.413}, "sites": [["In", "4e", 0.2413, 0.2413, 0.2413], ["Sb", "3c", 0, 0.5, 0.5], ["As", "1a", 0, 0, 0]], "relaxed_in": "r²SCAN+rVV10", "starting_structure": "an ordered model of a disordered alloy, made by putting other elements into a structure from the Materials Project or the Crystallography Open Database and relaxing it with the learned potential PET-OMat", "slab": {"atoms": 48, "thickness_A": 11.1, "surface_cell": {"a": 9.07, "b": 15.71, "gamma": 90.0}}}, "values": {"mean_surface_energy_J_per_m2": 0.77, "work_function_eV": [4.81, 4.19], "mean_tensile_surface_stress_averaged_over_directions_N_per_m": 0.8, "outer_atoms_move_out_from_slab_middle_A": [{"In": {"least": -0.92, "greatest": -0.79}}, {"In": {"least": -0.95, "greatest": 0.47}}]}, "ground_state": {"method": "r²SCAN+rVV10", "program": "dft", "energy_above_hull_meV_per_atom": 15, "magnetic_order": "none"}, "notes_on_the_results": {"notes": ["Relaxing forms new Sb–As bonds of 2.69 Å.", "It moves In atoms by up to 2.6 Å, so the values are of a face that has rearranged, and may no longer end as it was cut.", "Another cut of this face gives 0.78 J/m², as the mean of its two sides.", "The remaining notes are on the crystal's structure and ground state.", "The ground state's bands, in r²SCAN+rVV10, touch or overlap only slightly, and that functional can close a real gap."]}, "run_times": {"this_property": ["The learned potential PET-OMat, first guess at the structure, which DFT may not use (8 atoms): 11 s on 4 vCPUs (Intel Xeon).", "The learned potential PET-OMat, screening and relaxations of candidate slabs, 3 runs (at most 112 atoms): from 59 s (1 face) to 5.7 min (9 faces) on 16 vCPUs, summing to 8.0 min.", "r²SCAN+rVV10 relaxation in a fixed cell, 5 runs (cell with vacuum): from 33 s (24 atoms, 16 k-points, 6 steps) to 2.7 min (32 atoms, 18 k-points, 15 steps) on 16 vCPUs (AMD EPYC), summing to 9.2 min.", "r²SCAN+rVV10 single point, 7 runs: from 28 s (24 atoms, 36 k-points, cell with vacuum) to 2.5 min (48 atoms, 24 k-points, cell with vacuum) on 16 vCPUs (AMD EPYC), summing to 7.4 min.", "r²SCAN+rVV10 single point, 2 runs (8 atoms): 29 s (648 k-points) and 67 s (810 k-points) on 4 vCPUs (AMD EPYC).", "r²SCAN+rVV10 single point with band energies, 3 runs (bands at 14 k-points, cell with vacuum): from 65 s (24 atoms, 54 k-points) to 1.7 min (32 atoms, 45 k-points) on 16 vCPUs (AMD EPYC), summing to 4.5 min.", "Together these used 7.8 vCPU-hours.", "These runs were for 5 cuts of its faces together."]}}